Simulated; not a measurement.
{"formula": "Rb2KHoF6", "space_group": "P2_1/c", "property": "elastic stiffness", "method": {"name": "r²SCAN, from the stresses under strains of about 1% with the atoms relaxed, at 0 K", "program": "our DFT code", "known_error": "In our tests of r²SCAN on semiconductors and insulators without moments, the bulk modulus was typically 6% from the measured one (167 crystals), and the shear modulus 4%, mostly too high (57)."}, "notes": ["The constants are the independent ones, in Voigt's notation, with x along a and y in the plane of a and b.", "The first three moduli are a polycrystal's, as Hill's means of Reuss's and Voigt's bounds, and they give the sound speeds and the Debye temperature. The hydrostatic bulk modulus is a single crystal's, in the limit of zero pressure. The minimum conductivity is Cahill's estimate of what vibrations alone would carry in the same solid fully disordered, at high temperature, and isn't the crystal's.", "An elastically stable crystal can still have unstable vibrations.", "With 4f held in the core, any softening from those electrons' order or their response to a strain is left out. In our tests on 19 such crystals of trivalent lanthanides, eight of them elements, the bulk modulus was typically 4% from the measured one.", "The remaining notes are on the crystal's structure and ground state.", "Ho is calculated as trivalent, with its 4f electrons held in the core, so their moment and levels are left out. Its PAW file is pslibrary's, regenerated with an added f projector that was set by agreement with VASP.", "The gap in r²SCAN is usually too narrow, but the 4f levels that are left out, above all Pr's and Tb's, can really lie inside a wide gap, and make the real one narrower still."], "values": {"bulk_modulus_GPa": 34.9, "shear_modulus_GPa": 13.3, "young_modulus_GPa": 35.5, "poisson_ratio": 0.33, "elastically_stable": true, "elastic_constants_GPa": {"C11": 49.2, "C12": 31.4, "C13": 24.4, "C22": 52.8, "C23": 21.1, "C33": 58.5, "C44": 13.4, "C55": 11.2, "C66": 17.1, "C15": 0.6, "C25": -2.3, "C35": 3.5, "C46": -2.1}, "density_g_per_cm3": 4.14, "hydrostatic_bulk_modulus_GPa": 34.9, "bulk_modulus_bounds_GPa": [34.9, 34.9], "shear_modulus_bounds_GPa": [12.8, 13.9], "universal_anisotropy_index": 0.45, "bulk_over_shear_modulus": 2.62, "young_moduli_along_x_y_z_GPa": [27.6, 31.2, 44.2], "linear_compressibilities_along_x_y_z_per_TPa": [9.55, 9.24, 9.88], "longitudinal_sound_speed_km_per_s": 3.57, "transverse_sound_speed_km_per_s": 1.79, "mean_sound_speed_km_per_s": 2.01, "debye_temperature_K": 222, "minimum_lattice_thermal_conductivity_W_per_m_K": 0.55}, "structure": {"cell": {"a": 6.458, "b": 6.621, "c": 11.185, "beta": 124.97}, "sites": [["Rb", "4e", 0.2357, 0.0447, 0.7485], ["K", "2a", 0, 0, 0], ["Ho", "2d", 0.5, 0, 0.5], ["F", "4e", 0.1911, 0.1859, 0.4591], ["F", "4e", 0.2656, 0.7356, 0.4471], ["F", "4e", 0.3628, 0.0358, 0.2743]], "relaxed_in": "r²SCAN", "starting_structure": "a calculated one from the Open Quantum Materials Database"}, "ground_state": {"method": "r²SCAN", "program": "our DFT code", "energy_above_hull_meV_per_atom": 0, "magnetic_order_without_4f_moments": "none"}, "run_times": {"this_property": ["Our DFT code, r²SCAN relaxation in a fixed cell for the elastic constants, 9 runs (20 atoms, 60 k-points): from 13 s (1 step) to 35 s (4 steps) on 16 vCPUs (AMD EPYC), summing to 3.5 min."]}}